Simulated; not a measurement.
{"step": "Al(N(CH3)2)2F* → Al(N(CH3)2)2* + F*", "face": "Al₃Ti(110)", "about": "Part of a network of reactions for the thermal atomic layer deposition of Al3Ti on itself. The slab was cut from the crystal at rev-vdW-DF2's lattice (a = 3.833, c = 8.610 Å), and is 8.1 Å thick, with its lowest 57% of atoms held and Al outermost. In rev-vdW-DF2 it had the lowest surface energy of 23 endings of 9 low-index faces that aren't polar, each in its smallest cell, at chemical potentials midway between those of the film's equilibria with its two neighbouring solids. In rev-vdW-DF2's tests of this slab with Cl, CO and an adatom, a finer k-mesh than the energies' moved an energy of adsorption by up to 0.03 eV (1.9%), a wider cell (where the site was the same) by 0.007 eV (0.5%), and more held layers by 0.07 eV (4.5%), where the percentages are of those energies' mean size.", "method": "Plane-wave PAW DFT in our DFT code. rev-vdW-DF2 made the structures and vibrations, from starts that learned potentials proposed, and r²SCAN+rVV10, optB88-vdW and RPBE are single points on those structures. optB88-vdW is close kin to rev-vdW-DF2, so their agreement shows little, and RPBE has no dispersion, so it binds large fragments too weakly. A star marks what is adsorbed. Each fragment is alone in its cell on a clean face, where a film that grows is crowded and rough. Energies are electronic, with no zero-point energy unless they say so. The slab is Al66Ti18, with its lowest 48 atoms held, in a cell of 1.40 nm² by 25 Å, with a dipole correction. Its k-mesh is 2×2 shifted for structures and 3×3 shifted for energies, which are extrapolated from a Gaussian smearing of 0.2 eV. Each energy had a search for lower electronic states. rev-vdW-DF2's also tested for a magnet, and the other methods have spin only where it found one. Wavenumbers are with the slab held still, so by the reduced mass the stretch of a bond to one of its atoms is too low, by up to about half where that atom is much the lighter. Reactants and products are each at their lowest found, and apart, from runs that aren't among those timed here. Free molecules and solids were relaxed in rev-vdW-DF2 too, in cells and meshes of their own, and each method has one cutoff for them and the slab. Atoms count as bonded within 1.22 times the sum of their covalent radii plus 0.1 Å, and hollows of different stacking aren't told apart.", "search": "The learned potential PET-MAD began 18 scans and 40 guesses with the bonds half made, and refined the lowest, which it also tried at 24 other places. Another learned potential climbed from 32 copies of the lowest tops. DFT tried 2 of the lowest paths, and a lower one may exist. Moves between sites and conformers are taken to be faster than the step. One calculator jumped between all these structures, which is the likely cause of any warning on its trajectory's energy.", "known_errors": ["Against 15 barriers of small molecules on Ru, Rh, Ir and NiAl, derived from measurements (three are those of functionals that match molecular beams, one of them RPBE), the mean absolute error was 0.41 eV (46% of the mean size) in rev-vdW-DF2, 0.50 (55%) in r²SCAN+rVV10, 0.35 (39%) in optB88-vdW and 0.16 (18%) in RPBE. On average rev-vdW-DF2 put the 7 from the gas 0.56 eV (77%) too low, the 5 splittings on the surface 0.29 eV (31%) too low and the 3 recombinations 0.28 eV (22%) too high. In rev-vdW-DF2, 29 differences between them of over 0.2 eV (0.87 on average) were 58% off, and 86% had the right sign. So rev-vdW-DF2 missed our pass mark (0.2 eV and 25%, with differences under 50% off and 85% right in sign). RPBE met it. Trends between faces are barely tested. No measured case had a halogen, a precursor or a large ligand, or was on Mo or a silicide.", "In all 26 whole reactions that were checked against tabulated enthalpies (of metal halides, carbonyls and RuO₄), all four methods put the way from the gaseous precursor to the film too far uphill, by a mean 1.6 to 1.9 eV a molecule (47% to 57% of the mean size). Their spread doesn't show this error, and how it's shared among the steps is unknown.", "A random 162 steps were searched again on PET-MAD alone, about three times as hard and from another seed. In rev-vdW-DF2 its top was over 0.1 eV lower (about 14% of a typical barrier) in 24, and that much higher in 11. Only 10 of the lower ones were converged saddles that lead to the products, and those were at most 0.5 eV lower.", "As a test of the program alone, VASP made r²SCAN+rVV10 single points on the same structures for 1099 steps of smaller fragments without spin. Its barriers differed from our DFT code's by a mean 0.004 eV (0.6% of their mean size), and by at most 0.03."], "outcome": "The top is a saddle that was converged on DFT's forces, with a negative curvature along its mode. DFT relaxations from its two sides gave the structures before and after it. Those could stop at 0.05 eV/Å, so either may be a shelf and no true minimum.", "top_above_the_reactants_eV": {"rev-vdW-DF2": 0.6, "r²SCAN+rVV10": 0.71, "optB88-vdW": 0.61, "RPBE": 0.52, "range": "0.19 eV, 31% of their mean size (0.11 eV without RPBE)"}, "top_above_the_free_molecule_eV": {"rev-vdW-DF2": -2.24, "r²SCAN+rVV10": -2.37, "optB88-vdW": -2.25, "RPBE": -0.89, "range": "1.48 eV, 76% of their mean size (0.13 eV without RPBE)", "signs": "agree"}, "reaction_energy_eV": {"rev-vdW-DF2": 0.47, "r²SCAN+rVV10": 0.54, "optB88-vdW": 0.5, "RPBE": 0.37, "range": "0.17 eV, 36% of their mean size (0.07 eV without RPBE)", "signs": "agree"}, "rates": {"about": "By transition-state theory, at kT/h over the highest in free energy of the top and the two sides, with no tunnelling, diffusion or count of equivalent paths. Where two fragments meet, a constant is per site, and is to be multiplied by both coverages. The adsorbate's atoms vibrate harmonically on a rigid slab, with imaginary modes and those under 50 cm⁻¹ raised to that, which understates the entropy of what is loosely bound.", "°C": [200, 300, 400], "forward": {"rev-vdW-DF2_zero_point_change_to_the_top_eV": -0.03, "rev-vdW-DF2_prefactor_over_the_top_at_300_°C_per_s": "1.5e+13", "log10_rate_constant_per_s": {"rev-vdW-DF2": [7.0, 8.1, 8.9], "r²SCAN+rVV10": [5.9, 7.2, 8.1], "optB88-vdW": [6.9, 8.1, 8.9], "RPBE": [7.8, 8.8, 9.5], "range": [1.9, 1.6, 1.4], "range_without_RPBE": [1.1, 0.9, 0.8]}}, "backward": {"rev-vdW-DF2_zero_point_change_to_the_top_eV": 0.0, "rev-vdW-DF2_prefactor_over_the_top_at_300_°C_per_s": "3.7e+12", "log10_rate_constant_per_s": {"rev-vdW-DF2": [11.2, 11.4, 11.6], "r²SCAN+rVV10": [10.8, 11.1, 11.3], "optB88-vdW": [11.4, 11.6, 11.7], "RPBE": [10.8, 11.1, 11.4], "range": [0.6, 0.5, 0.4], "range_without_RPBE": [0.6, 0.5, 0.4]}}, "from_the_gas": {"about": "Of an ideal gas that is trapped at every collision, and then either leaves or takes this step, on 15 sites a nm².", "collisions_per_site_and_s_at_10_Pa": [7000.0, 6300.0, 5800.0], "log10_chance_per_collision": {"rev-vdW-DF2": [0.0, 0.0, 0.0], "r²SCAN+rVV10": [0.0, 0.0, 0.0], "optB88-vdW": [0.0, 0.0, 0.0], "RPBE": [0.0, -0.1, -0.4], "range": [0.0, 0.1, 0.4], "range_without_RPBE": [0.0, 0.0, 0.0]}}}, "in_rev-vdW-DF2": {"apart": {"Al(N(CH3)2)2F*": "Al to 4 Al and 1 Ti; N to 1 Al (×2); F to 1 Al", "Al(N(CH3)2)2*": "Al to 4 Al and 1 Ti; N to 1 Al (×2)", "F*": "F to 2 Al"}, "along_the_path": {"before": {"eV_against_the_top_on_the_structures_mesh": -0.6, "parting_Al1–F20_Å": 1.86, "bonded": "Al to 4 Al and 1 Ti; N to 1 Al (×2); F to 1 Al"}, "top": {"eV_against_the_top_on_the_structures_mesh": 0.0, "parting_Al1–F20_Å": 3.15, "bonded": "Al to 4 Al and 1 Ti; N to 1 Al (×2); F to 2 Al"}, "after": {"eV_against_the_top_on_the_structures_mesh": -0.11, "parting_Al1–F20_Å": 3.54, "bonded": "Al to 4 Al and 1 Ti; N to 1 Al (×2); F to 2 Al"}}, "at_the_top": {"bonds_to_the_slab_Å": {"Al1–Ti(s)": [2.57], "Al1–Al(s)": [2.75, 2.75, 2.81, 2.89], "N6–Al(s)": [2.11], "N15–Al(s)": [2.13], "F20–Al(s)": [1.79, 2.41]}, "own_bonds_Å": {"Al1–N6": 1.95, "C2–N6": 1.48, "N6–C7": 1.48, "Al1–N15": 1.95, "C11–N15": 1.48, "N15–C16": 1.48}, "bader_charge_e": -1.65, "bader_charges_e": {"Al1": 1.05, "C2": 0.29, "N6": -1.49, "C7": 0.29, "C11": 0.28, "N15": -1.49, "C16": 0.29, "F20": -0.95}, "work_function_eV": {"clean": 4.3, "with_it": 3.56}, "d_band_centre_of_the_bonded_atoms_when_clean_eV": 1.23, "largest_move_of_a_slab_atom_Å": 0.22, "wavenumbers_cm-1": "114i 83 84 101 111 127 128 155 178 192 195 228 235 240 247 263 287 333 363 401 416 427 499 537 883 886 1018 1020 1073 1075 1092 1093 1134 1135 1205 1208 1384 1386 1410 1415 1416 1418 1433 1437 1438 1441 1453 1458 2883 2887 2894 2898 2936 2943 2949 2951 2962 2980 3025 3031", "structure_Å": "Al1 0.00 0.00 1.23; C2 -0.44 2.30 2.99; H3 -0.20 1.86 3.97; H4 -1.08 3.19 3.16; H5 0.50 2.65 2.52; N6 -1.13 1.32 2.12; C7 -2.36 0.86 2.80; H8 -2.89 0.14 2.18; H9 -3.02 1.72 3.01; H10 -2.11 0.37 3.76; C11 2.36 -0.78 2.74; H12 2.15 -0.26 3.69; H13 3.08 -1.59 2.93; H14 2.84 -0.06 2.05; N15 1.12 -1.31 2.14; C16 0.51 -2.26 3.10; H17 0.30 -1.77 4.07; H18 -0.44 -2.67 2.71; H19 1.20 -3.10 3.29; F20 -2.34 -2.09 1.55; Ti(s) -0.05 -0.06 -1.34; Al(s) -1.43 -2.20 0.01; Al(s) 1.35 2.09 -0.09; Al(s) 1.36 -2.17 0.21; Al(s) -1.46 2.08 0.18; Al(s) -4.15 -2.22 -0.04"}}, "notes": ["No barrier was sought between the gas and its adsorbed state."], "run_times": ["a search for a fragment's poses with the learned potential PET-MAD (104 atoms): 711 s on 16 vCPUs (Intel Xeon).", "a search for a step's saddles with the learned potential PET-MAD (104 atoms): 703 s on 16 vCPUs (AMD EPYC).", "rev-vdW-DF2 search for a saddle and its ends in our DFT code, with the learned potential PET-MAD choosing the steps (104 atoms): 341 s on 16 vCPUs (AMD EPYC).", "rev-vdW-DF2 relaxation of a slab in our DFT code (84 atoms): 22 s on 16 vCPUs (AMD EPYC).", "rev-vdW-DF2 single point on a slab in our DFT code, with a search for lower electronic states, 3 runs (84 to 104 atoms): 16 to 228 s each on 16 vCPUs (AMD EPYC).", "r²SCAN+rVV10 single point on a slab in our DFT code, with a search for lower electronic states, 2 runs (84 to 104 atoms): 87 to 108 s each on 16 vCPUs (AMD EPYC).", "optB88-vdW single point on a slab in our DFT code, with a search for lower electronic states, 2 runs (84 to 104 atoms): 23 to 65 s each on 16 vCPUs (AMD EPYC, Intel Xeon).", "RPBE single point on a slab in our DFT code, with a search for lower electronic states, 2 runs (84 to 104 atoms): 21 to 77 s each on 16 vCPUs (AMD EPYC, Intel Xeon).", "searches for saddles and their ends with a learned potential, and not DFT (104 atoms): 29 s on one shared H100.", "rev-vdW-DF2 force constants of an adsorbate by finite differences in our DFT code, 4 runs (104 atoms): 377 to 1,149 s each on 16 vCPUs (AMD EPYC, Intel Xeon)."]}